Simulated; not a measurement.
{"formula": "Cs3Ge2I4Cl3", "space_group": "Imm2", "property": "relaxed structure and formation energy", "method": {"name": "r²SCAN+rVV10", "program": "dft"}, "notes": ["The values with spin–orbit coupling rest on a further run, with no atom moved. All the others leave it out.", "The hull is built from a list of measured and predicted phases of these elements, in the same method. Most of those were relaxed by a learned potential and then loosely by DFT, which in a few left the potential's cell as it was.", "A label such as Cs1 counts that element's sites, in the structure's order.", "The formation energy is relative to bcc Cs, diamond Ge, solid I₂ and Cl₂ molecules.", "Our list of phases has no other structure of this formula, so none was compared."], "caution": "Some of these results are doubtful; see the notes after them.", "values": {"formation_energy_eV_per_atom": -1.319, "energy_above_hull_meV_per_atom": 44, "cohesive_energy_eV_per_atom": 3.0, "band_gap_eV": 1.01, "gap_is_direct": true, "least_direct_gap_eV": 1.01, "density_g_per_cm3": 4.17, "volume_Å3_per_atom": 38.41, "magnetic_order": "none", "formation_energy_with_spin_orbit_eV_per_atom": -1.311, "band_gap_with_spin_orbit_eV": 0.97, "least_direct_gap_with_spin_orbit_eV": 0.97, "dimensions_of_bonding": 3, "is_polar": true, "nearest_neighbours_Å": {"Ge–Cl": 2.66, "Ge–I": 2.83, "Cs–Cl": 3.67, "Cs–I": 3.77}, "neighbours": {"Cs1": "8 Cl (4 at 3.67 to 3.68 and 4 at 4.26 to 4.27 Å) and 4 I at 3.77 Å [CsCl₈I₄ cuboctahedron]", "Cs2": "7 I at 3.77 to 3.98 Å and 2 Cl at 3.91 and 3.96 Å", "Ge": "3 Cl (2 at 2.66 and 1 at 2.68 Å) and 3 I (1 at 2.83, 1 at 3.02 and 1 at 3.03 Å) [GeCl₃I₃ octahedron]", "I1": "1 Ge at 3.02 Å and 5 Cs (1 at 3.82, 2 at 3.97 and 2 at 3.98 Å)", "I2": "2 Ge at 2.83 and 3.03 Å (178° apart) and 4 Cs at 3.77 Å", "Cl1": "2 Ge at 2.68 Å (178° apart) and 4 Cs (2 at 3.67 and 2 at 4.26 Å)", "Cl2": "2 Ge at 2.66 Å (178° apart) and 4 Cs at 3.68 to 4.27 Å"}, "lowest_mixture_of_other_formulas": [{"formula": "Cs2GeI2Cl2", "space_group": "Fmm2", "share_of_atoms": 0.583, "formation_energy_eV_per_atom": -1.512, "structure_is_from": "our own calculations"}, {"formula": "CsGeI3", "space_group": "R3m", "share_of_atoms": 0.278, "formation_energy_eV_per_atom": -0.933, "structure_is_from": "the Materials Project"}, {"formula": "CsGeCl3", "space_group": "R3m", "share_of_atoms": 0.139, "formation_energy_eV_per_atom": -1.599, "structure_is_from": "the Materials Project"}], "energy_above_that_mixture_meV_per_atom": 44}, "structure": {"cell": {"a": 5.314, "b": 29.639, "c": 5.853}, "sites": [["Cs", "2a", 0, 0, 0], ["Cs", "4d", 0, 0.1791, 0.0632], ["Ge", "4d", 0, 0.4097, 0.0595], ["I", "4d", 0, 0.3079, 0.0644], ["I", "4d", 0, 0.4112, 0.5763], ["Cl", "2b", 0, 0.5, 0.0686], ["Cl", "4d", 0, 0.0902, 0.5685]], "relaxed_in": "r²SCAN+rVV10", "before_relaxation": {"source": "a calculated one from the Alexandria database", "space_group": "Imm2", "cell": {"a": 5.409, "b": 30.333, "c": 6.061}, "sites": [["Cs", "2a", 0, 0, 0], ["Cs", "4d", 0, 0.1794, 0.0942], ["Ge", "4d", 0, 0.4099, 0.0882], ["I", "4d", 0, 0.3097, 0.0983], ["I", "4d", 0, 0.4113, 0.6221], ["Cl", "2b", 0, 0.5, 0.1085], ["Cl", "4d", 0, 0.0915, 0.6109]]}}, "notes_on_the_results": {"notes": ["DFT reaches this structure both by itself and after a learned potential has taken the relaxation's first steps. No distortion of lower symmetry was looked for, except any that an order of spins or orbitals brings, so the crystal may be unstable against one.", "Through its 3 I and 3 Cl, Ge shares corners with 5 Ge (Ge–Cl/I–Ge 178°). That count leaves out Cs.", "No moments survive from a start with parallel spins.", "The band gap is direct, at the zone-boundary point k = (0.5, 0, 0.5). Here k is in the reciprocal axes of the conventional cell.", "At its size, the gap in r²SCAN+rVV10 is typically 20 to 40% too narrow, by our tests, and can be under half the real one."], "on_the_method": {"known_error": "On compounds with a large volume per atom in our tests, it missed measured formation enthalpies by 0.06 eV per atom and volumes by 1.7% on average. Its competing phases and elements may have used any of our builds. Put on one zero, their energies agreed within 0.13 meV per atom in nine of ten, but about one magnetic run in fifty ended in another state."}}, "run_times": {"relaxation_and_ground_state": ["The learned potential PET-MAD, first guess at the structure, which DFT may not use (12 atoms): 19 s on 4 vCPUs (AMD EPYC).", "r²SCAN+rVV10 single point, 3 runs (12 atoms): from 21 s (24 k-points) to 42 s (25 k-points, spin-polarised) on 4 vCPUs (Intel Xeon), summing to 1.7 min.", "r²SCAN+rVV10 relaxation, 4 runs (12 atoms): from 15 s (24 k-points, 6 steps) to 31 s (96 k-points, 8 steps) on 16 vCPUs (Intel Xeon), summing to 97 s.", "r²SCAN+rVV10 single point with band energies (12 atoms, 25 k-points, bands at 47 k-points): 22 s on 16 vCPUs (Intel Xeon).", "r²SCAN+rVV10 single point with band energies (12 atoms, 25 k-points, bands at 9 k-points): 22 s on 4 vCPUs (Intel Xeon).", "r²SCAN+rVV10+SOC single point with band energies (12 atoms, 24 k-points, bands at 8 k-points): 11 s on 16 vCPUs (AMD EPYC).", "Together these used 44 vCPU-minutes."]}}